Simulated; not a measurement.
{"property": "migration barrier of a dopant or an impurity", "host": "Ga2O3", "host_structure": "β-phase", "guest": "He", "defect": "interstitial He", "charge": 0, "unpaired_electrons": 0, "choice_of_charge": "Only this charge was tried. It needn't be the stable one at a given Fermi level.", "definition": "The highest point of the lowest path that was found on which the guest can travel without end in at least one direction, counted from the defect's lowest form (a form is a relaxed local minimum), at a fixed charge and spin. As for diffusion in equilibrium, the path needn't pass through that form, though a guest that starts there has to get out of it first. The guest may take a host atom's site while that atom stays beside it (within 3.3 Å for the lowest form, unless the path has a lower one, and about 4.5 Å on the way, or 0.3 Å more in the larger cell). It leaves out the energy to form the defect, and any trapping at others.", "method": "Plane-wave PAW DFT in our DFT code, on the host's r²SCAN lattice, with the supercell fixed and all atoms free. Forms were relaxed from many starts and joined by climbing-image elastic bands, in r²SCAN at 420 eV, in 90 sites with one mean-value k-point. The search then went on from its low forms and hops in 240 sites with one mean-value k-point. In all it took 79 relaxations and 33 bands in r²SCAN. r²SCAN's barrier is from single points on the deciding structures, at 520 eV with 2×2×2 k-points. HSE06's adds to each of those the change from r²SCAN to HSE06 in the 90-site cell, where both relaxed the forms and the bands. HSE06 had no search of its own. The barrier has no spin polarisation. Single points at 420 eV, with the searches' k-points, then tested the lowest form and the highest saddle against r²SCAN's triplet and, if that lay under 2.5 eV above, against a start with opposite spins. Warnings about magnetism can come from those. There is no zero-point, thermal, spin–orbit or added dispersion term.", "known_errors": "Against measured barriers of interstitials, r²SCAN missed 13 in covalent semiconductors, mostly silicon, by 0.11 eV on average (at worst 0.75 too low); 5 of H, Li and He in TiO₂, SnO₂ and In₂O₃ by 0.42 eV on average (at worst 1.15 too low); and 10 loosely measured ones, most in nitrides, by 0.43 eV on average (at worst 1.15 too low). HSE06 did about as well. None was of a halogen or in HfO₂, ZrO₂ or Al₂O₃, and a measured barrier can include trapping or be along a harder direction. The search can miss a lower form or path. A second one, with other random starts and twice the effort, moved 3 of 97 barriers by over 0.1 eV. VASP, on the same structures, came within 0.02 eV of 18 r²SCAN barriers of closed-shell defects in hosts with a gap, on average, and 0.11 at worst.", "migration_barrier_eV": {"r2SCAN": 0.6, "HSE06": 0.57}, "r2SCAN_barrier_is_for_travel": "along [0 1 0]", "directions": {"about": "These are r²SCAN's as relaxed, and those by extent count from form A. Directions and planes are in the conventional cell, and stand for their equivalents, which together may span more dimensions than one path does. All but the lowest had a lighter search, and so are upper bounds.", "r2SCAN_barriers_by_extent_of_travel_eV": {"along [0 1 0]": 0.61, "within the (2 0 -1) plane": 1.45, "in all three dimensions": 1.87}}, "path": {"about": "Structures and energies here are r²SCAN's as relaxed, before the final single points, and energies count from form A. A letter stands for all of a form's copies by symmetry, and a hop may be taken either way. Up to five of the lowest forms are listed, with those on the path. Other atoms than those named may lie well off their sites.", "forms": {"A": {"r2SCAN_energy_eV": 0.0, "is": "He between the sites. Nearest to the guest are 1 O at 1.98 Å, 2 Ga at 2.05 Å and 5 O at 2.18 to 2.34 Å."}, "B": {"r2SCAN_energy_eV": 0.4, "is": "He between the sites. Nearest to the guest are 2 Ga at 1.93 Å and 6 O at 2.10 to 2.13 Å."}, "C": {"r2SCAN_energy_eV": 0.52, "is": "He between the sites. Nearest to the guest are 2 Ga at 1.93 Å and 6 O at 2.08 to 2.16 Å."}, "D": {"r2SCAN_energy_eV": 1.01, "is": "He between the sites. Nearest to the guest are 2 O at 1.91 Å, 4 O at 2.35 to 2.37 Å and 3 Ga at 2.35 to 2.39 Å."}}, "hops": [{"hop": 1, "between": ["A", "A"], "largest_moves": "He by 2.3 Å", "r2SCAN_energies_along_it_eV": [0.0, 0.28, 0.61, 0.45, 0.12, 0.0], "is_the_highest": true}], "a_sequence_of_hops_that_repeats": [1], "at_the_highest_saddle": "Nearest to the guest are 2 O at 1.94 Å and 2 Ga at 2.27 Å."}, "r2SCAN_as_relaxed_by_sites_in_the_supercell_eV": {"90": 0.61, "240": 0.6, "90, for the larger cell's form and saddle": 0.61}, "structures": {"about": "The cells are the host's r²SCAN ones. The atoms are those within 4.5 Å of the guest, in Å from it, as r²SCAN relaxed them. The saddle needn't lie beside the lowest form.", "space_group": "C2/m (12)", "conventional_cell_ang": [[12.255, 0.0, 0.0], [0.0, 3.039, 0.0], [-1.386, 0.0, 5.64]], "supercell_ang": [[13.641, 0.0, -5.64], [-2.772, 9.117, 11.281], [-2.772, -9.117, 11.281]], "lowest_form": ["He 0.00 0.00 0.00", "O -1.98 0.00 -0.10", "Ga 1.26 1.55 0.46", "Ga 1.26 -1.55 0.46", "O 0.79 -1.55 -1.33", "O 0.79 1.55 -1.32", "O -0.14 1.53 1.72", "O -0.14 -1.53 1.72", "O 2.22 0.00 0.74", "Ga 1.10 0.00 -2.48", "Ga -2.08 1.53 1.07", "Ga -2.08 -1.53 1.07", "Ga -2.21 0.00 -1.91", "Ga -0.30 0.00 3.14", "O -0.81 0.00 -3.15", "O -2.20 0.00 2.47", "O -1.70 -3.03 -0.10", "O -1.70 3.03 -0.10", "O 3.00 0.00 -2.16", "O 1.61 0.00 3.47", "O 2.22 3.08 0.74", "O 2.22 -3.08 0.74", "Ga 1.09 3.04 -2.49", "Ga 1.09 -3.05 -2.49", "O -3.16 -1.54 -2.20", "O -3.16 1.54 -2.20", "Ga -2.15 -3.04 -1.88", "Ga -2.15 3.04 -1.88", "Ga 4.11 0.00 1.06", "O -3.99 -1.55 0.77", "O -3.99 1.55 0.77", "O 1.25 -1.51 -3.89", "O 1.25 1.51 -3.89", "Ga -0.31 3.03 3.14", "Ga -0.31 -3.03 3.14", "O -0.81 3.04 -3.17", "O -0.81 -3.04 -3.18", "O -2.20 3.04 2.46", "O -2.20 -3.04 2.46"], "highest_saddle": ["He 0.00 0.00 0.00", "O 1.62 0.85 -0.65", "O -1.62 -0.84 0.65", "Ga -1.77 -0.80 -1.18", "Ga 1.77 0.80 1.18", "O -0.33 -0.73 -2.39", "O 0.33 0.73 2.40", "Ga 1.62 -0.73 -1.79", "Ga -1.62 0.73 1.79", "O 1.21 -2.23 -0.61", "O -1.21 2.23 0.61", "Ga 1.67 -2.27 1.17", "Ga -1.67 2.27 -1.17", "O -2.68 0.77 -1.47", "O 2.68 -0.77 1.47", "O -0.30 2.27 -2.44", "O 0.30 -2.27 2.44", "Ga 1.64 2.33 -1.81", "Ga -1.64 -2.33 1.81", "O 1.74 0.76 -3.21", "O -1.74 -0.76 3.21", "O -2.70 -2.34 -1.49", "O 2.70 2.34 1.50", "O 3.53 -0.78 -1.50", "O -3.53 0.78 1.50", "Ga -0.16 0.77 -3.84", "Ga 0.16 -0.77 3.84", "O -1.23 -3.82 0.62", "O 1.23 3.82 -0.62", "O 1.72 -2.26 -3.17", "O -1.72 2.26 3.17", "Ga -1.68 -3.82 -1.15", "Ga 1.68 3.82 1.16", "Ga 1.55 -3.77 -1.76", "Ga -1.55 3.77 1.76", "Ga -0.17 -2.27 -3.85", "Ga 0.17 2.27 3.85"]}, "warnings_in_any_run_including_those_set_aside": {"cutoff_below_recommended": "The cutoff of 420 eV is below the recommended 700 eV.", "neb_end_point": "The last end point is at least 0.476 eV higher than another geometry on the same side of the energy maximum, so the barrier from this end point is underestimated.", "lost_moment": "An atom or the cell lost its initial magnetic moment."}, "run_times": ["a first look at one charge, with several r²SCAN relaxations side by side, in our DFT code (91 atoms): 151 s on 16 vCPUs (AMD EPYC).", "a stretch of the search, which is many r²SCAN relaxations and elastic bands, in our DFT code, 3 runs (91 to 241 atoms): 416 to 3,665 s each on 16 vCPUs (AMD EPYC).", "r²SCAN single point, in our DFT code, 2 runs (91 atoms): 16 to 17 s each on 16 vCPUs (AMD EPYC).", "r²SCAN single point, at the higher cutoff and on the finer mesh, in our DFT code, 2 runs (241 atoms): 223 to 310 s each on 16 vCPUs (AMD EPYC).", "relaxations in r²SCAN and then in HSE06, in our DFT code (91 atoms): 156 s on 16 vCPUs (AMD EPYC).", "elastic bands in r²SCAN and then in HSE06, with their ends' relaxations, in our DFT code (91 atoms): 469 s on 16 vCPUs (AMD EPYC).", "HSE06 single point, in our DFT code (91 atoms): 153 s on 16 vCPUs (AMD EPYC).", "r²SCAN single points that test a closed shell against spin-polarised states, in our DFT code, 3 runs (91 to 241 atoms): 56 to 310 s each on 16 vCPUs (AMD EPYC)."]}